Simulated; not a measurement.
{"formula": "Fe2As3S", "space_group": "Pm", "property": "electric field gradients and quadrupole couplings", "method": {"name": "r²SCAN", "program": "dft", "known_error": "In our tests on 74 crystals, none a known magnet or with a U, 83 quadrupole couplings lay typically 10% from the measured ones, but small ones can be far off, and in four salts with nearly degenerate d orbitals Fe's Mössbauer splittings were mostly 1.6 to 3 times too large."}, "notes": ["The gradients are for atoms at rest. Vzz is the tensor's principal value of largest size. A coupling is the size of eQVzz/h, for the isotope's tabulated quadrupole moment Q (Stone, IAEA, INDC(NDS)-0833, 2021). A site's number counts its element's sites in the structure's order.", "The gradients are those of the magnetic state, whose order, uneven filling of the orbitals or slight distortion can give a site a gradient or an asymmetry that the structure's symmetry forbids. Where it makes a site's atoms differ, the largest is given. An NQR line leaves out the hyperfine field of that order, which would split it.", "The remaining notes are on the crystal's structure and ground state.", "r²SCAN can give a metal moments that are too large, or that the real one lacks, and can choose the wrong order."], "caution": "Some of these results are doubtful; see the notes after them.", "structure": {"cell": {"a": 5.038, "b": 3.057, "c": 5.84, "beta": 91.27}, "sites": [["Fe", "1a", 0, 0, 0], ["Fe", "1b", 0.4765, 0.5, 0.4826], ["As", "1a", 0.1668, 0, 0.6281], ["As", "1a", 0.7989, 0, 0.3564], ["As", "1b", 0.6709, 0.5, 0.8546], ["S", "1b", 0.2989, 0.5, 0.1247]], "relaxed_in": "r²SCAN", "starting_structure": "a calculated one from the Open Quantum Materials Database"}, "values": {"sites": {"Fe1": {"Vzz_1e21_V_per_m2": -11.7, "asymmetry": 0.52}, "Fe2": {"Vzz_1e21_V_per_m2": 6.19, "asymmetry": 0.08}, "As1": {"Vzz_1e21_V_per_m2": -16.3, "asymmetry": 0.3, "Vzz_axis": "towards a neighbouring Fe", "isotope": "75As", "quadrupole_coupling_size_MHz": 123, "highest_NQR_line_MHz": 62.2}, "As2": {"Vzz_1e21_V_per_m2": -16.4, "asymmetry": 0.34, "Vzz_axis": "at 17° to its shortest bond (to Fe)", "isotope": "75As", "quadrupole_coupling_size_MHz": 123, "highest_NQR_line_MHz": 62.8}, "As3": {"Vzz_1e21_V_per_m2": -23.3, "asymmetry": 0.71, "Vzz_axis": "at 17° to its shortest bond (to Fe)", "isotope": "75As", "quadrupole_coupling_size_MHz": 175, "highest_NQR_line_MHz": 94.6}, "S": {"Vzz_1e21_V_per_m2": 5.35, "asymmetry": 0.56, "isotope": "33S", "quadrupole_coupling_size_MHz": 8.98, "highest_NQR_line_MHz": 4.72}}}, "ground_state": {"method": "r²SCAN", "program": "dft", "energy_above_hull_meV_per_atom": 26, "magnetic_order": "ferrimagnetic"}, "notes_on_the_results": {"notes": ["By Löwdin's projections, As1's p orbital along the axis of Vzz holds 1.32 electrons, and the two across it 1.08 each on average; As2's p orbital along the axis of Vzz holds 1.31 electrons, and the two across it 1.08 each on average; As3's p orbital along the axis of Vzz holds 1.31 electrons, and the two across it 1.02 each on average. These counts move charge from anions to cations, so they compare only between sites with like neighbours, and to about 0.03 electron. In our tests such counts followed large changes of a gradient, but not always those of about 10%.", "At Fe1, Fe2 and S, a coarser mesh of k-points may change the gradient by up to a quarter, or by 0.04 × 10²¹ V/m² where it is small."]}, "run_times": {"this_property": ["r²SCAN single point with electric field gradients, 2 runs (6 atoms, spin-polarised): 2.5 min (2,016 k-points) and 5.2 min (4,256 k-points) on 16 vCPUs (AMD EPYC).", "r²SCAN single point (6 atoms, 1,000 k-points, spin-polarised): 83 s on 16 vCPUs (AMD EPYC).", "Together these used 2.4 vCPU-hours."]}}